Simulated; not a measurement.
{"reaction": "HfF4(NH3) → HfF4 + NH3", "what": "Loss of NH3 from amminetetrafluorohafnium as a neutral molecule, in the gas", "ligands": {"NH3": "ammine"}, "about": "Each species is calculated as one uncharged molecule in vacuum, in its lowest form found, whatever its form in a real solid, liquid or vapour. Molecules are chosen to fill series, and some have never been made.", "series": ["Loss of NH3 from MF4(NH3) as a neutral molecule, in the gas", "Loss of L from HfF4L as a neutral molecule, in the gas", "Loss of NH3 from Hf(NH3)Z4 as a neutral molecule, in the gas"], "method": {"program": "The DFT code, in Gaussian basis sets, with all electrons and scalar relativity (X2C).", "structures": "Shapes, conformers and spins were searched with the learned potential OrbMol-v2. The lowest few of each spin were then relaxed in PBE0-D3(BJ), which also gave the harmonic vibrations. That used x2c-TZVPPall on C and H, and the energies' basis on other atoms.", "energies": "Single points on those structures, each with a search for lower electronic states, in x2c-TZVPPall (quadruple zeta from K on) with added diffuse functions, and with no counterpoise correction. Open shells are unrestricted, and so is a singlet where that lowers it. Each species has the spin that is lowest in ωB97M-V, which is the main method. ωB97M(2) is a double hybrid.", "CCSD(T)": "On restricted Hartree–Fock orbitals, in x2c-TZVPPall, plus MP2's change on going to x2c-QZVPPall with added diffuse functions. Hf to Hg instead have cc-pwCVTZ-PP and cc-pwCVQZ-PP, with core potentials. The valence is correlated, with any shells just under it, and the rest is frozen. It isn't extrapolated to a complete basis.", "thermal_terms": "An ideal gas at 1 bar, of rigid rotors with PBE0-D3(BJ)'s unscaled harmonic vibrations. The entropy of modes under about 100 cm⁻¹ is damped by Grimme's formula. Only one conformer counts, so entropies and free energies of floppy molecules are rough. All the methods share these terms, and the spin–orbit shift.", "charges_and_bond_orders": "Intrinsic charges and spin populations come from the DFT code's own form of intrinsic atomic orbitals, and bond orders are Wiberg–Mayer indices in similar orbitals.", "spin_orbit_coupling": "Its shift is that of self-consistent two-component PBE0, in a triple-zeta basis with spin–orbit core potentials on heavy atoms. A light degenerate radical has its first-order lowering instead, and a free F, Cl or Br atom has its hydride's shift plus that lowering (an atom's from the DFT code's built-in PBE atom)."}, "check_against_measurements": "This reaction counts as unchecked, as the check had too few cases like it. On 25 measured binding enthalpies of neutral ligands (mostly CO on transition metals, and amines and ethers on group 13), ωB97M-V is off by a mean of 13 kJ/mol (12%), and misses the marks that were set beforehand.", "check_of_the_search": "Of 139 random reactions that were searched again, with 2.5 times the effort and other random starts, 0 of 263 species and 2 of 32 saddles came out over 4 kJ/mol lower. The largest fall in a barrier was 41 kJ/mol (13%). The reaction enthalpies moved by a mean of 0.1 kJ/mol (0.04%). That leaves out 1 whose repeat hadn't ended.", "products_less_reactants": {"enthalpy_at_298_K_kJ_per_mol": {"ωB97M-V": 99.8, "PBE0-D3(BJ)": 95.7, "r²SCAN-D4": 97.7, "ωB97M(2)": 100.8, "CCSD(T)": 99.3}, "agreement": "The 5 values agree on its sign. They span 5 kJ/mol, or 5% of ωB97M-V's.", "its_parts_kJ_per_mol": {"ωB97M-V electronic energy": 108.2, "spin–orbit shift": -0.1, "PBE0-D3(BJ) zero-point energy": -10.3, "heating to 298 K": 2.0}, "PBE0-D3(BJ)_entropy_at_298_K_J_per_mol_K": 127, "ωB97M-V_Gibbs_energy_at_1_bar_kJ_per_mol": {"298 K": 62, "500 K": 35, "700 K": 9}, "D3(BJ)_dispersion's_part_of_PBE0's_value_kJ_per_mol": 6.2}, "the_broken_bond_in_PBE0-D3(BJ)": {"ligand": "NH3", "distances_Å": {"Hf–N": 2.424}, "bond_order": 0.32, "relaxed_force_constant_N_per_m": 86, "ligand's_intrinsic_charge_e": 0.17, "ligand's_Bader_charge_e": 0.09, "electronic_energy_to_part_the_unrelaxed_fragments_kJ_per_mol": 127, "their_relaxation_afterwards_kJ_per_mol": {"the rest": -23, "the ligand": 0}}, "ceilings_on_the_rate": {"method": "A rough ceiling, as no path was searched: the equilibrium constant, times the rate at which the two products would rejoin if every collision of hard spheres 5 Å across did so, and at most kT/h. A barrier to rejoining, a change of spin or the need to line up makes the real rate lower, perhaps by powers of ten. It's the forward rate alone, in the high-pressure limit, so a small molecule at a reactor's pressure can be far slower, and a surface far faster. The rates aren't checked against measurements, and an error of 10 kJ/mol changes one 8-fold at 300 °C. The methods share their entropies, whose error can be tenfold too, and isn't in the spread.", "200 °C": {"log10_of_the_rate_per_s": {"ωB97M-V": 5.7, "PBE0-D3(BJ)": 6.2, "r²SCAN-D4": 5.9, "ωB97M(2)": 5.6, "CCSD(T)": 5.8}, "spread_across_methods_in_powers_of_ten": 0.6, "in_ωB97M-V": {"set_by": "the products' parting", "ΔH_kJ_per_mol": 98, "log10_of_the_prefactor_of_exp(−ΔH/RT)_per_s": 16.5}}, "300 °C": {"log10_of_the_rate_per_s": {"ωB97M-V": 7.6, "PBE0-D3(BJ)": 8.0, "r²SCAN-D4": 7.8, "ωB97M(2)": 7.5, "CCSD(T)": 7.7}, "spread_across_methods_in_powers_of_ten": 0.5, "in_ωB97M-V": {"set_by": "the products' parting", "ΔH_kJ_per_mol": 97, "log10_of_the_prefactor_of_exp(−ΔH/RT)_per_s": 16.4}}, "400 °C": {"log10_of_the_rate_per_s": {"ωB97M-V": 8.9, "PBE0-D3(BJ)": 9.3, "r²SCAN-D4": 9.1, "ωB97M(2)": 8.9, "CCSD(T)": 9.0}, "spread_across_methods_in_powers_of_ten": 0.4, "in_ωB97M-V": {"set_by": "the products' parting", "ΔH_kJ_per_mol": 95, "log10_of_the_prefactor_of_exp(−ΔH/RT)_per_s": 16.3}}}, "species": [{"species": "HfF4(NH3)", "name": "amminetetrafluorohafnium", "formula": "H3F4HfN", "spin": "singlet", "starts_relaxed": {"by the learned potential": 32, "by DFT, until clearly higher": 3}, "in_PBE0-D3(BJ)": {"bonds_to_the_centre": [{"ligand": "F", "count": 4, "distances_Å": {"Hf–F": 1.911}, "bond_order": 0.79, "relaxed_force_constant_N_per_m": 374, "ligand's_intrinsic_charge_e": -0.53}, {"ligand": "NH3", "count": 1, "distances_Å": {"Hf–N": 2.424}, "bond_order": 0.32, "relaxed_force_constant_N_per_m": 86, "ligand's_intrinsic_charge_e": 0.17}], "angles_degrees": {"F–Hf–F": [100, 117], "F–Hf–N": [80, 180]}, "centre's_charge_e": {"intrinsic": 1.91, "Bader": 2.82}, "dipole_moment_D": 5.55, "highest_filled_level_eV": -10.34, "orbital_gap_eV": 9.41, "zero_point_energy_kJ_per_mol": 121.9, "entropy_at_298_K_J_per_mol_K": 393, "strongest_harmonic_infrared_bands_[cm⁻¹,km/mol]": [[201, 79], [618, 127], [629, 388], [1200, 198], [3621, 79]], "atoms_Å": "Hf 0.000 0.000 0.000; F 1.176 -1.333 -0.701; F -0.394 1.490 -1.130; F -1.656 -0.936 -0.098; F 0.087 0.331 1.881; N 2.109 1.189 0.123; H 2.082 2.035 -0.435; H 2.872 0.616 -0.219; H 2.323 1.454 1.077"}}, {"species": "HfF4", "name": "hafnium tetrafluoride", "formula": "F4Hf", "spin": "singlet", "starts_relaxed": {"by the learned potential": 16, "by DFT, until clearly higher": 3}, "in_PBE0-D3(BJ)": {"bonds_to_the_centre": [{"ligand": "F", "count": 4, "distances_Å": {"Hf–F": 1.887}, "bond_order": 0.84, "relaxed_force_constant_N_per_m": 435, "ligand's_intrinsic_charge_e": -0.5}], "angles_degrees": {"F–Hf–F": [109, 110]}, "centre's_charge_e": {"intrinsic": 1.99, "Bader": 2.82}, "dipole_moment_D": 0.0, "highest_filled_level_eV": -12.18, "orbital_gap_eV": 11.22, "zero_point_energy_kJ_per_mol": 21.0, "entropy_at_298_K_J_per_mol_K": 327, "strongest_harmonic_infrared_bands_[cm⁻¹,km/mol]": [[166, 71], [661, 463]], "atoms_Å": "Hf 0.000 0.000 0.000; F 1.370 -1.040 -0.776; F 0.581 1.788 0.159; F -0.416 -0.680 1.710; F -1.536 -0.066 -1.095"}}, {"species": "NH3", "name": "ammonia", "formula": "H3N", "smiles": "N", "spin": "singlet"}], "run_times": ["search over shapes, conformers and spins, with the learned potential OrbMol-v2, 3 runs (4 to 9 atoms): 11 to 44 s each on 4 vCPUs (AMD EPYC).", "PBE0-D3(BJ) relaxations and vibrations, in the DFT code, 3 runs (4 to 9 atoms): 7 to 627 s each on 4 vCPUs (AMD EPYC).", "single points in four functionals, with PBE0's charges and bond orders, in the DFT code, 3 runs (4 to 9 atoms): 15 to 97 s each on 4 vCPUs (AMD EPYC).", "PBE0 single points without and with spin–orbit coupling, in the DFT code, 3 runs (4 to 9 atoms): 3 to 11 s each on 4 vCPUs (AMD EPYC).", "CCSD(T) in a triple-zeta basis, and MP2 in a quadruple-zeta one, in the DFT code (9 atoms): 86 s on 16 vCPUs (AMD EPYC).", "CCSD(T) in a triple-zeta basis, and MP2 in a quadruple-zeta one, in the DFT code (5 atoms): 28 s on 8 vCPUs (AMD EPYC).", "CCSD(T) in a triple-zeta basis, and MP2 in a quadruple-zeta one, in the DFT code (4 atoms): 3 s on 4 vCPUs (AMD EPYC).", "PBE0-D3(BJ) single points of the two unrelaxed fragments, in the DFT code (5 atoms): 11 s on 4 vCPUs (AMD EPYC)."]}